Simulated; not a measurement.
{"material": "amorphous SiO₂/largely crystalline HfO₂ with an oxide layer of 75% Ge and 25% Y", "family": "dipole layers between amorphous silica and largely crystalline hafnia", "design": {"dopant": "Ge", "codopant": "Y", "share": 25}, "added_cations_1e14_per_cm2": {"Ge": 5.44, "Y": 1.81}, "method": "Learned potentials made this structure. NEP89 quenched the two films, and PET-MAD relaxed them, and then, with every mass set to 25 u, melted the middle of the stack at 5000 K, held it at 3200 K for 4.5 ps, cooled it to 1400 K in 9 ps and then to 100 K, and relaxed it. r²SCAN at 500 eV (PAW, Γ point, dipole correction) then relaxed it for up to 12 steps, towards 0.12 eV/Å. Atoms tagged 0 stayed where the potentials put them, and those tagged 2 moved as one body. The undoped stacks' and crystalline oxides' values were calculated beforehand in the DFT code, with the same PAW files. A threshold shift is the vacuum step of a blank, which is the same stack with a layer of HfO₂, less this stack's.", "check_against_measurements": "This method missed its check: for six elements, differences between mean shifts were 0.32 V off, where 0.25 was allowed and predicting no change gives 0.44. That supports a large change's direction, and not its size. The other quantities are unchecked. No measured shift was compared for Ge. Measured with Y alone, in other stacks: −0.14 V for 0.1 nm of its oxide, and −0.22 V for 0.7 nm (Zheng et al., IEEE Transactions on Electron Devices, 2022).", "limits": "There is no silicon channel, gate metal or fixed charge, and the layer was put at the interface by hand. The potentials have no explicit long-range electrostatics. PET-MAD's energies favour large dipoles more than r²SCAN's do, so it probably exaggerates differences between layers. The slab's free faces can set its gap. The melt's height is fixed by an assumed volume for each oxide, which the added thickness mostly repeats.", "note": "This is one small glass. Its step scatters from glass to glass by 0.6 to 1.2 V, depending on the layer, so only the mean of many is a prediction. A state's shares are as the DFT code divides it among the atoms, and another division would give other shares.", "zero_of_the_shifts": "The blank only adds HfO₂ to HfO₂, which should shift nothing, yet its vacuum step lies 0.26 ± 0.05 V from that of the stack with no layer, for an unknown cause. So the zero of these shifts is unsure by about that much, and those from the blank were mostly more negative than the measured ones. This layer's mean shift is negative from the blank and positive from the stack with no layer, so the calculation doesn't show which way it moves a threshold.", "threshold_shift_of_all_cells_V": {"mean": -0.084, "standard_error": 0.071, "cells": 126, "mean_from_the_stack_with_no_layer": 0.177}, "r2SCAN": {"vacuum_step_hafnia_less_silica_eV": 0.141, "slab_gap_eV": 3.551, "highest_filled_state_shares": {"Si": 0.0, "O": 0.95, "Hf": 0.03, "Ge": 0.01, "Y": 0.0}, "lowest_empty_state_shares": {"Si": 0.14, "O": 0.62, "Hf": 0.02, "Ge": 0.05, "Y": 0.17}, "threshold_shift_V": -1.668, "largest_force_left_eV_per_angstrom": 0.09, "dopants": {"Ge": {"effective_coordination_number": 4.11, "oxygen_bond_angstrom": 1.765, "share_of_its_oxygens_on_Si": 0.14, "share_of_its_oxygens_on_Hf": 0.62}, "Y": {"effective_coordination_number": 4.56, "oxygen_bond_angstrom": 2.224, "share_of_its_oxygens_on_Si": 0.4, "share_of_its_oxygens_on_Hf": 0.4}}, "Si_O_Si_bridges": 46, "oxygens_on_one_Si": 4, "O_O_bonds": 0}, "structure_from_the_learned_potentials": {"cell_angstrom": [10.5, 10.5, 29.0], "elements": "Si O O O O O O O O O Si O Si O O Si Si Si O O O O Si O O O O O Si O O Si O O O Si Si O O O O O O O O Si O Si O O Si Si Si O Si Si Si Si O O Si O O Si O O O Si O O Si O O O Hf Hf Hf O O Hf Hf O O O O Hf O O O Hf O O Hf O O O Hf O O Hf Hf Hf O Hf O O O O Hf O Hf O O O Hf Hf O O O O Hf O Hf O Hf O O O O Hf O O O O O O O Hf O O O O Hf Hf O O O O O O Ge Ge O O O O Ge O O O Y O O Ge Ge Ge Y", "tags": "10111111100010110000100100100100111111000100100010111111100011001100011121121111111122221112121212122121122122222111212221212212122211211121122211111111111111111111111", "positions_angstrom": [[6.952, 4.369, 11.436], [1.604, 3.578, 8.616], [8.853, 1.608, 9.727], [0.494, 5.282, 10.224], [7.583, 5.746, 11.973], [8.166, 9.631, 9.733], [7.306, 0.591, 11.724], [6.204, 4.593, 10.001], [5.638, 9.392, 10.504], [5.848, 6.997, 8.979], [1.526, 3.075, 7.083], [8.261, 9.441, 5.352], [8.469, 1.67, 11.29], [1.726, 1.472, 7.017], [9.914, 6.894, 11.882], [0.714, 6.723, 10.92], [8.939, 3.014, 5.998], [4.393, 4.19, 7.025], [9.164, 0.213, 7.475], [5.529, 4.785, 5.966], [4.103, 0.969, 10.722], [5.599, 0.946, 6.18], [9.341, 0.075, 5.857], [1.972, 6.65, 12.004], [7.541, 5.536, 7.536], [2.897, 3.779, 6.419], [2.387, 4.028, 11.369], [0.413, 10.182, 5.595], [8.28, 0.438, 8.795], [4.235, 7.792, 12.942], [4.138, 5.215, 8.258], [7.196, 8.347, 5.984], [0.133, 1.904, 14.624], [7.686, 8.38, 11.889], [0.76, 0.021, 10.135], [0.714, 1.134, 11.301], [1.53, 9.277, 9.443], [5.855, 3.956, 12.483], [1.435, 9.415, 7.835], [3.192, 10.084, 5.947], [8.231, 4.339, 5.294], [9.755, 1.031, 12.122], [5.116, 2.912, 7.721], [6.744, 0.899, 8.51], [8.374, 6.839, 9.753], [7.1, 5.345, 5.976], [7.702, 2.66, 7.021], [7.386, 6.855, 8.48], [3.034, 9.185, 10.03], [7.171, 6.848, 5.296], [1.347, 3.873, 10.182], [5.062, 5.685, 9.516], [3.616, 1.113, 12.319], [8.08, 3.204, 11.549], [4.36, 10.103, 9.818], [8.376, 7.0, 11.372], [7.141, 9.619, 10.998], [1.708, 10.411, 6.579], [7.702, 8.119, 7.513], [9.097, 1.572, 5.206], [4.68, 3.858, 13.53], [3.682, 5.204, 13.312], [4.488, 10.1, 8.176], [6.295, 1.896, 7.318], [0.838, 7.875, 9.834], [1.983, 1.032, 12.269], [5.653, 8.899, 6.002], [4.717, 10.113, 6.567], [10.487, 3.394, 6.509], [0.461, 2.609, 10.701], [3.633, 6.53, 12.245], [4.242, 6.15, 10.813], [4.449, 5.939, 23.794], [10.013, 0.34, 18.278], [4.843, 6.071, 18.193], [5.888, 9.442, 22.267], [8.478, 1.452, 17.549], [8.364, 5.601, 18.749], [3.683, 6.165, 16.65], [5.142, 0.705, 19.461], [2.44, 8.124, 19.724], [3.276, 2.048, 19.855], [6.066, 2.341, 20.187], [6.062, 7.762, 17.936], [2.008, 5.941, 23.743], [0.638, 2.441, 22.262], [9.7, 9.441, 23.794], [4.773, 0.692, 21.976], [0.668, 5.54, 20.122], [6.706, 9.292, 16.537], [4.723, 10.177, 15.966], [10.022, 7.691, 21.979], [1.743, 5.898, 16.67], [4.774, 7.69, 21.98], [1.826, 4.366, 18.075], [10.024, 4.192, 21.978], [10.247, 8.93, 17.887], [2.008, 2.442, 23.735], [8.236, 10.469, 15.96], [8.554, 4.19, 23.371], [5.891, 2.441, 22.272], [6.797, 4.105, 19.529], [9.7, 5.94, 23.793], [7.203, 7.86, 19.706], [3.478, 9.814, 19.608], [4.774, 4.19, 21.979], [2.049, 0.689, 21.78], [10.423, 2.727, 17.25], [0.639, 5.942, 22.268], [2.008, 9.445, 23.74], [3.301, 4.189, 23.368], [7.259, 2.444, 23.75], [7.302, 4.186, 21.787], [1.445, 7.709, 17.96], [2.784, 4.03, 19.807], [10.275, 4.253, 18.855], [7.301, 0.696, 21.787], [0.23, 9.161, 15.835], [7.3, 7.691, 21.786], [4.449, 9.44, 23.791], [3.302, 0.689, 23.365], [4.648, 4.26, 19.187], [5.888, 5.94, 22.269], [0.764, 2.644, 20.017], [3.303, 7.689, 23.369], [7.258, 9.444, 23.74], [6.056, 9.42, 20.198], [2.051, 4.192, 21.781], [0.876, 9.427, 20.062], [8.553, 7.69, 23.37], [9.702, 2.44, 23.791], [10.022, 0.69, 21.976], [2.864, 8.833, 15.042], [10.233, 5.609, 17.138], [4.449, 2.438, 23.794], [3.391, 6.388, 19.548], [6.271, 4.654, 17.538], [1.676, 0.807, 19.525], [7.259, 5.942, 23.742], [8.456, 3.023, 18.935], [6.201, 6.05, 20.112], [2.051, 7.69, 21.785], [0.638, 9.441, 22.266], [8.554, 0.69, 23.37], [1.521, 4.212, 15.369], [7.623, 2.595, 16.089], [8.51, 7.921, 16.802], [4.665, 1.549, 17.756], [2.094, 0.353, 17.632], [0.502, 9.152, 13.225], [3.535, 0.788, 16.701], [1.243, 8.396, 14.578], [6.056, 8.571, 14.782], [3.887, 2.522, 13.116], [8.997, 8.345, 19.301], [5.299, 3.932, 15.007], [1.069, 2.566, 15.923], [6.875, 0.255, 18.113], [7.825, 5.451, 15.608], [1.218, 6.621, 14.741], [9.703, 0.033, 14.327], [2.712, 1.925, 15.657], [4.326, 10.458, 13.167], [6.768, 4.06, 15.964], [4.441, 9.077, 14.284], [8.568, 6.178, 17.047], [1.448, 4.734, 13.31]]}, "structure_after_r2SCAN": {"cell_angstrom": [10.5, 10.5, 29.0], "elements": "Si O O O O O O O O O Si O Si O O Si Si Si O O O O Si O O O O O Si O O Si O O O Si Si O O O O O O O O Si O Si O O Si Si Si O Si Si Si Si O O Si O O Si O O O Si O O Si O O O Hf Hf Hf O O Hf Hf O O O O Hf O O O Hf O O Hf O O O Hf O O Hf Hf Hf O Hf O O O O Hf O Hf O O O Hf Hf O O O O Hf O Hf O Hf O O O O Hf O O O O O O O Hf O O O O Hf Hf O O O O O O Ge Ge O O O O Ge O O O Y O O Ge Ge Ge Y", "tags": "10111111100010110000100100100100111111000100100010111111100011001100011121121111111122221112121212122121122122222111212221212212122211211121122211111111111111111111111", "positions_angstrom": [[6.864, 4.359, 11.466], [1.604, 3.578, 8.616], [8.786, 1.644, 9.716], [0.431, 5.276, 10.134], [7.504, 5.739, 11.984], [8.152, 9.634, 9.732], [7.223, 0.572, 11.702], [6.179, 4.582, 10.0], [5.605, 9.348, 10.478], [5.848, 6.997, 8.979], [1.526, 3.075, 7.083], [8.261, 9.441, 5.352], [8.384, 1.661, 11.279], [1.726, 1.472, 7.017], [9.86, 6.78, 11.87], [0.648, 6.695, 10.879], [8.939, 3.014, 5.998], [4.393, 4.19, 7.025], [9.164, 0.213, 7.475], [5.529, 4.785, 5.966], [4.025, 0.919, 10.681], [5.599, 0.946, 6.18], [9.341, 0.075, 5.857], [1.893, 6.64, 11.959], [7.541, 5.536, 7.536], [2.897, 3.779, 6.419], [2.281, 4.043, 11.366], [0.413, 10.182, 5.595], [8.28, 0.438, 8.795], [4.203, 7.717, 12.851], [4.138, 5.215, 8.258], [7.196, 8.347, 5.984], [-0.253, 1.646, 14.512], [7.679, 8.378, 11.884], [0.697, 0.019, 10.071], [0.619, 1.103, 11.267], [1.481, 9.257, 9.439], [5.735, 3.991, 12.493], [1.435, 9.415, 7.835], [3.192, 10.084, 5.947], [8.231, 4.339, 5.294], [9.662, 0.974, 12.049], [5.116, 2.912, 7.721], [6.744, 0.899, 8.51], [8.352, 6.832, 9.761], [7.1, 5.345, 5.976], [7.702, 2.66, 7.021], [7.386, 6.855, 8.48], [2.99, 9.13, 10.005], [7.171, 6.848, 5.296], [1.275, 3.864, 10.167], [5.05, 5.685, 9.518], [3.503, 1.029, 12.272], [7.979, 3.181, 11.589], [4.315, 10.054, 9.809], [8.329, 6.97, 11.384], [7.1, 9.598, 10.979], [1.708, 10.411, 6.579], [7.702, 8.119, 7.513], [9.097, 1.572, 5.206], [4.499, 3.794, 13.461], [3.528, 5.154, 13.287], [4.488, 10.1, 8.176], [6.295, 1.896, 7.318], [0.745, 7.876, 9.818], [1.876, 0.94, 12.228], [5.653, 8.899, 6.002], [4.717, 10.113, 6.567], [10.487, 3.394, 6.509], [0.398, 2.591, 10.676], [3.538, 6.461, 12.209], [4.17, 6.095, 10.78], [3.97, 5.606, 23.655], [9.7, 0.172, 18.315], [4.455, 5.767, 18.047], [5.408, 9.109, 22.128], [8.138, 1.203, 17.517], [7.918, 5.506, 18.668], [3.291, 5.889, 16.511], [4.725, 0.356, 19.357], [1.998, 7.802, 19.615], [2.828, 1.723, 19.742], [5.612, 2.027, 20.057], [5.736, 7.442, 17.769], [1.528, 5.608, 23.604], [0.158, 2.108, 22.123], [9.22, 9.108, 23.655], [4.294, 0.359, 21.837], [0.212, 5.281, 20.006], [6.474, 9.027, 16.512], [4.386, 9.904, 15.9], [9.543, 7.358, 21.84], [1.351, 5.659, 16.641], [4.295, 7.357, 21.842], [1.426, 4.089, 17.985], [9.544, 3.859, 21.839], [9.879, 8.772, 17.737], [1.528, 2.108, 23.596], [8.088, 10.187, 16.044], [8.074, 3.857, 23.232], [5.411, 2.108, 22.133], [6.329, 3.792, 19.444], [9.22, 5.608, 23.655], [6.817, 7.5, 19.578], [3.036, 9.475, 19.521], [4.294, 3.857, 21.841], [1.57, 0.356, 21.641], [10.047, 2.46, 17.126], [0.159, 5.609, 22.129], [1.528, 9.112, 23.602], [2.822, 3.856, 23.229], [6.779, 2.111, 23.611], [6.822, 3.854, 21.648], [0.987, 7.418, 17.825], [2.39, 3.676, 19.696], [9.875, 3.974, 18.764], [6.822, 0.363, 21.648], [-0.039, 8.994, 15.704], [6.821, 7.358, 21.647], [3.969, 9.107, 23.652], [2.822, 0.356, 23.226], [4.218, 3.94, 19.015], [5.408, 5.607, 22.131], [0.325, 2.358, 19.889], [2.823, 7.356, 23.23], [6.779, 9.111, 23.602], [5.606, 9.045, 20.046], [1.572, 3.86, 21.642], [0.42, 9.089, 19.911], [8.073, 7.357, 23.231], [9.222, 2.106, 23.652], [9.543, 0.357, 21.837], [2.628, 8.606, 14.815], [9.832, 5.267, 17.033], [3.969, 2.105, 23.655], [2.979, 6.106, 19.36], [5.911, 4.354, 17.451], [1.209, 0.49, 19.404], [6.779, 5.609, 23.604], [8.047, 2.834, 18.829], [5.722, 5.72, 19.99], [1.571, 7.358, 21.646], [0.159, 9.108, 22.127], [8.074, 0.357, 23.231], [1.157, 3.977, 15.254], [7.276, 2.287, 15.996], [8.242, 7.657, 16.575], [4.214, 1.216, 17.678], [1.681, -0.037, 17.518], [0.241, 9.016, 13.116], [3.113, 0.457, 16.602], [0.98, 8.238, 14.465], [5.93, 8.534, 14.667], [3.765, 2.458, 12.988], [8.49, 8.24, 19.038], [5.0, 3.722, 14.967], [0.685, 2.325, 15.792], [6.497, 0.024, 18.023], [7.498, 5.169, 15.523], [0.903, 6.46, 14.682], [9.346, -0.21, 14.215], [2.314, 1.626, 15.566], [4.201, 10.376, 13.115], [6.474, 3.782, 15.903], [4.262, 8.972, 14.216], [8.212, 5.948, 16.952], [1.25, 4.722, 13.29]]}, "run_times": ["melt and quench of 2 cells with the learned potential PET-MAD, 64 runs (167 atoms): 2,322 to 6,673 s each on 4 vCPUs (AMD EPYC, Intel Xeon).", "r²SCAN relaxation, 127 runs (167 atoms): 107 to 737 s each on 16 vCPUs (AMD EPYC, Intel Xeon).", "HSE06 single point, 4 runs (167 atoms): 471 to 529 s each on 16 vCPUs (AMD EPYC)."]}